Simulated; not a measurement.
{"formula": "RbAu3Se2", "space_group": "P-3m1", "property": "lattice thermal conductivity", "of": {"temperature_K": 600}, "method": {"name": "the phonons' Boltzmann equation with three-phonon, four-phonon and isotope scattering, and wave-like tunnelling between branches, on forces from r²SCAN+rVV10", "program": "The DFT code, phono3py 4.13 and FourPhonon 1.3, with our own scripts for the force constants", "known_error": "In our tests near 300 K, some in PBEsol, crystals that were too anharmonic for this method or had imaginary modes came out at 0.3 to 4 times the measured value."}, "notes": ["Wavevectors q are in the reciprocal axes of the conventional cell.", "The values leave out spin–orbit coupling.", "The remaining notes are on the crystal's structure and ground state.", "The gap in r²SCAN+rVV10 is typically 20 to 30% too narrow, by our tests.", "With spin–orbit coupling a gap in r²SCAN+rVV10 is usually too narrow, so it needn't be nearer the real one than the gap without."], "caution": "Some of these results are doubtful; see the notes after them.", "structure": {"cell": {"a": 6.076, "c": 5.223}, "sites": [["Rb", "1a", 0, 0, 0], ["Au", "3f", 0.5, 0, 0.5], ["Se", "2d", "1/3", "2/3", 0.1691]], "relaxed_in": "r²SCAN+rVV10", "starting_structure": "a measured one from the Crystallography Open Database"}, "values": {"conductivity_W_per_m_K": null}, "ground_state": {"method": "r²SCAN+rVV10", "program": "dft", "energy_above_hull_meV_per_atom": 24, "magnetic_order": "none"}, "notes_on_the_results": {"notes": ["The conductivity isn't settled, since in displacements as large as thermal motion's at 600 K the cubic forces are 35.8% of the harmonic ones, and we trust force constants of the lattice at rest only up to 30%. The fitted force constants give no imaginary phonon.", "Its phonons' widths are on average 22.7% of their frequencies, counting none as over 100%, where we trust this perturbation theory only up to 8%. Without four-phonon scattering, whose calculated rates are unsure once they are so high, the mean width would be 10.1%. The solution itself came to 0.23 W/(m K), as a mean over directions. That and the figures below may be far off, and count as no values. In our tests, crystals that were too anharmonic mostly came out at 0.4 to 0.9 times their measured conductivities, but CuI at 4 times. The force constants were fitted to the forces in 124 randomly displaced supercells, with Born charges found by perturbation theory with r²SCAN.", "By direction, the solution came to 0.24 W/(m K) in the plane of a and b, and 0.21 along c.", "The heat capacity is 1.48 MJ/(m³ K). In displacements as large as classical thermal motion's, the cubic forces are 36% of the harmonic ones. The strongest bonds set that figure, which says little of a loosely held atom. Over all the modes, most of which carry little heat, the phonons' widths are on average 22.7% of their frequencies, and would be 10.1% without four-phonon scattering. Four-phonon collisions make 34% of the scattering of those that carry the heat.", "Half of the heat is carried by phonons below 20 cm⁻¹, and nine tenths below 168, in a spectrum that reaches 250 and whose widest gap runs from 78 to 156. Half is carried by free paths of over 2.4 nm, in modes that hold 1.3% of the heat capacity. Half is carried by phonons that are faster than 1.1 km/s, and half by those that live longer than 1.9 ps. These medians follow whichever modes still carry the heat, so more scattering can raise them.", "By frequency, in steps of 20 cm⁻¹ from zero, the shares of the heat are 51, 27, 7, 3, 0, 0, 0, 0, 4 and 4%, with 4% above 200. By branch, counted from the lowest at each wavevector, the first 6 carry 24, 30, 24, 1, 1 and 0%, and the other 12 together 21%.", "These are the 8 modes with the largest shares of the heat on this mesh of 2,197 wavevectors, each with its number of equivalent wavevectors, its frequency, speed and lifetime, and their joint share: branch 2 at q = (1/13, 0, 0), ×6, 6 cm⁻¹, 1.5 km/s, 21 ps, 4.8%; branch 3 at q = (0, 0, 1/13), ×2, 8 cm⁻¹, 1.6 km/s, 31 ps, 3.3%; branch 3 at q = (1/13, 0, 0), ×6, 10 cm⁻¹, 2.1 km/s, 5.3 ps, 2.6%; branch 3 at q = (1/13, 0, 1/13), ×6, 13 cm⁻¹, 1.8 km/s, 6.7 ps, 2.2%; branch 1 at q = (1/13, 0, 0), ×6, 5 cm⁻¹, 1.2 km/s, 11 ps, 1.8%; branch 2 at q = (0, 1/13, 1/13), ×6, 6 cm⁻¹, 0.95 km/s, 16 ps, 1.4%; branch 1 at q = (1/13, 0, 1/13), ×6, 5 cm⁻¹, 1.2 km/s, 9.8 ps, 1.4%; branch 3 at q = (0, 1/13, 1/13), ×6, 15 cm⁻¹, 2.1 km/s, 3.3 ps, 1.3%. The modes nearest Γ also stand for the longer waves that the mesh misses, so their shares, and those of the lowest frequencies, depend on the mesh. The four-phonon rates are sampled at random, so the lifetime and share of a mode that is scattered mostly that way can be far off.", "It would be 33% higher without four-phonon scattering, the same with one isotope of each element, and the same by relaxation times, which treat every collision as resisting the flow. Tunnelling between modes gives 51% of it, or 0.12 W/(m K), which is left out of the shares of the heat above. Our own correction for the longest sound waves, which phono3py's mesh samples poorly, gives 5% of the conductivity. In grains of 100 nm, whose walls scatter every phonon, it is 0.22 W/(m K), or 96% as much. That includes 0.12 W/(m K) of tunnelling, which was calculated again with the walls' scattering added to the modes' widths. Of the heat in those grains, tunnelling aside, half is carried below 20 cm⁻¹ and nine tenths below 171, and the lowest three branches carry 76%. With tunnelling, the conductivity within such a grain is 0.23 W/(m K) along a, 0.23 along b and 0.20 along c. Tunnelling isn't calculated again for the mean values without four-phonon scattering and with one isotope of each element, but is held at 0.12 W/(m K).", "By the fitted force constants, the lowest optical mode at Γ is 41 cm⁻¹, moving the atoms mostly perpendicular to c, with 100% of its kinetic energy on Au; and the lowest mode of the waves that double the cell, at L, is 24 cm⁻¹, moving the atoms mostly perpendicular to c, with 69% of its kinetic energy on Au, 20% on Se and 11% on Rb. Under 40 cm⁻¹ the fit can be off by tens of cm⁻¹, and can hide a weak instability. A mode can be low because its atoms are heavy, so these shares needn't show which atom is held most loosely.", "At 600 K its phonons are strongly damped. Heat then also shifts their frequencies, which is left out, and can change the value by a third or more.", "A separate calculation of its harmonic spectrum, by frozen waves, found no imaginary mode at its own wavevectors."]}, "run_times": {"this_property": ["Drawing of randomly displaced supercells: 1 s on 4 vCPUs (AMD EPYC).", "r²SCAN+rVV10 single point, 76 runs: from 7 s (24 atoms, 12 k-points) to 17 s (30 atoms, 12 k-points) on 16 vCPUs (AMD EPYC), summing to 15 min.", "r²SCAN+rVV10 single point, 52 runs: from 13 s (18 atoms, 9 k-points) to 48 s (30 atoms, 6 k-points) on 4 vCPUs (AMD EPYC), summing to 20 min.", "r²SCAN DFPT permittivity and Born charges with their ground state (6 atoms, 5×5×5 k-mesh, 252-point k-mesh for the density and further k-points of its own for the field's response): 32 s on 16 vCPUs (AMD EPYC).", "phono3py and FourPhonon, phonon Boltzmann transport with three-phonon scattering and randomly sampled four-phonon processes, after a fit of force constants to given forces (6 atoms, 2,197 three-phonon q-points): 2.4 min on 16 vCPUs (Intel Xeon).", "Together these used 6.2 vCPU-hours."]}}